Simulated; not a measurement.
{"formula": "BaYb6Si7O24", "space_group": "P2_1/m", "property": "a calculation that gave no result", "of": {"calculation": "the analysis of the shells"}, "method": {"name": "the analysis of the shells, for the crystal as relaxed in r²SCAN", "program": "dft"}, "notes": ["The remaining notes are on the crystal's structure and ground state.", "r²SCAN binds trivalent Yb too weakly, by about 0.6 eV for each Yb atom beyond its usual error, and divalent YbCl₂ by 0.4, in our tests against measurement. It also puts Yb's filled 4f levels too high, which narrows the gap of a compound of divalent Yb or closes it.", "Beside the open 4f shell of trivalent Ce, Eu or Yb, the gap in r²SCAN usually opens at the 4f levels, and was 4 to 8 times too narrow in our tests on five oxides.", "With spin–orbit coupling a gap in r²SCAN is usually too narrow, so it needn't be nearer the real one than the gap without.", "r²SCAN can choose the wrong magnetic order, or give one to a crystal that really has none."], "caution": "The crystal's structure or ground state is in some doubt; see the notes after the results.", "structure": {"cell": {"a": 5.524, "b": 27.309, "c": 6.818, "beta": 107.06}, "sites": [["Ba", "2e", 0.2194, 0.25, 0.1024], ["Yb", "4f", 0.281, 0.0985, 0.4101], ["Yb", "4f", 0.3203, 0.5428, 0.8185], ["Yb", "4f", 0.3785, 0.6844, 0.2302], ["Si", "2e", 0.0414, 0.25, 0.5735], ["Si", "4f", 0.1775, 0.1126, 0.8871], ["Si", "4f", 0.2218, 0.5258, 0.2985], ["Si", "4f", 0.2519, 0.6675, 0.7022], ["O", "2e", 0.3349, 0.25, 0.7122], ["O", "2e", 0.8441, 0.25, 0.7092], ["O", "4f", -0.0047, 0.2023, 0.4211], ["O", "4f", 0.0057, 0.0646, 0.7964], ["O", "4f", 0.0077, 0.1596, 0.9001], ["O", "4f", 0.0839, 0.0255, 0.3244], ["O", "4f", 0.1212, 0.6154, 0.7234], ["O", "4f", 0.3484, 0.1236, 0.7316], ["O", "4f", 0.3598, 0.0958, 0.111], ["O", "4f", 0.3869, 0.6943, 0.9164], ["O", "4f", 0.3897, 0.5188, 0.1398], ["O", "4f", 0.3927, 0.5477, 0.5163], ["O", "4f", 0.4445, 0.6643, 0.5605]], "relaxed_in": "r²SCAN", "starting_structure": "a measured one from the Crystallography Open Database"}, "ground_state": {"method": "r²SCAN", "program": "dft", "energy_above_hull_meV_per_atom": 0, "magnetic_order": "ferrimagnetic", "kind_of_order_is_decided_in_this_method": false}, "notes_on_the_results": {"notes": ["The DFT code has no result, since this run didn't finish.", "The remaining notes are on the crystal's structure and ground state.", "The magnetic order is undecided, since the lowest states are too close to rank with confidence.", "The ground state's band edges weren't searched for again with spin–orbit coupling, so its gap with that may be too wide."]}, "run_times": {"this_calculation": ["r²SCAN single point with density of states, with its SCF unconverged (76 atoms, 90 k-points, 297-point k-mesh for the density of states, spin-polarised): 86 min on 16 vCPUs (Intel Xeon).", "r²SCAN single point with density of states, with its SCF unconverged, 2 runs (76 atoms, 168 k-points, 297-point k-mesh for the density of states, spin-polarised): 37 to 69 min each on 32 vCPUs (Intel Xeon).", "r²SCAN single point with density of states (76 atoms, 90 k-points, 297-point k-mesh for the density of states, spin-polarised): 3.4 h on 32 vCPUs (Intel Xeon).", "r²SCAN single point with density of states, out of memory (76 atoms, 168 k-points, 297-point k-mesh for the density of states, spin-polarised): 3 s on 32 vCPUs (Intel Xeon).", "Together these used 190 vCPU-hours."]}}